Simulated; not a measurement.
{"formula": "NaSmP2S6", "space_group": "P2_1/c", "property": "the band gap in the modified Becke–Johnson potential, a semilocal stand-in for a hybrid", "method": {"name": "the mBJ potential, starting from the crystal as relaxed in r²SCAN", "program": "VASP 6.6.1", "run_in": "mBJ", "in_general": "Tran and Blaha's potential (2009) is made for gaps. It is self-consistent on the ground state's structure and magnetic order, without spin–orbit coupling. In our tests against measured gaps, it erred by 0.2 eV without bias for 29 common s–p semiconductors, where r²SCAN was 0.55 too low. mBJ averaged 0.7 too low for wide-gap insulators, 0.4 for empty d shells and 1.3 for copper(I). Open d shells can be far off. VASP gives the potential and its levels, and our own scripts find the band edges.", "caveats": ["The authors of mBJ fitted its two parameters to the measured band gaps of 23 solids, and this crystal may have been among them.", "Our PAW files hold the 4f electrons of Sm in the core, as those of a trivalent ion, so its 4f moments and levels are left out unless a method treats that shell by name."]}, "values": {"band_gap_in_mBJ_in_eV": 3.51, "excess_of_the_least_direct_gap_over_the_band_gap_in_mBJ_in_eV": 0.05}, "structure": {"cell": {"a": 11.722, "b": 7.356, "c": 11.123, "beta": 111.6}, "sites": [["Na", "4e", 0.1425, 0.1114, 0.3764], ["Sm", "4e", 0.3473, 0.611, 0.5898], ["P", "4e", 0.1926, 0.6147, 0.2456], ["P", "4e", 0.3243, 0.1031, 0.7484], ["S", "4e", 0.0869, 0.5056, 0.3316], ["S", "4e", 0.1215, 0.6991, 0.0607], ["S", "4e", 0.2189, 0.2037, 0.131], ["S", "4e", 0.3049, 0.6863, 0.8523], ["S", "4e", 0.4065, 0.1866, 0.9348], ["S", "4e", 0.4492, 0.5207, 0.1868]], "relaxed_in": "r²SCAN", "starting_structure": "a measured one from the Crystallography Open Database"}, "notes_on_the_results": {"notes": ["Band gap in mBJ, by VASP, on the structure that r²SCAN gave: 3.51 eV, indirect, from a point near k = (0.35, 0.24, −0.37) to a point near k = (0.07, 0, −0.46). At their nearest, the two edges' k-points lie 0.29 Å⁻¹ apart. The least direct gap is 3.56 eV, at Γ. Here k is in the reciprocal axes of the conventional cell.", "The potential's strength c, which follows from the cell's mean of |∇ρ|/ρ, is 1.27. Becke and Johnson's own potential has c = 1.", "Band gap in r²SCAN itself, by our DFT code in the ground state: 3.15 eV, indirect, from a point near k = (0.3, 0.3, −0.36) to a point near k = (0.04, 0, −0.4)."]}, "run_times": {"this_calculation": ["VASP, mBJ ground state and band-edge search (40 atoms, 12 k-points): 41 min on 16 vCPUs (AMD EPYC)."]}}